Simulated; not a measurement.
{"formula": "Ba2YGaTe5", "space_group": "Cmc2_1", "property": "the gap and the moments in a hybrid functional", "method": {"name": "a hybrid functional, starting from the crystal as relaxed in r²SCAN+rVV10", "program": "dft", "settings": {"hybrid": "PBE0"}, "run_in": "PBE0", "as_run": ["The DFT code calculated the crystal as relaxed in r²SCAN+rVV10, with no atom moved, in PBE0, which has 25% exact exchange at every range, with the rest of exchange and correlation from PBE."], "in_general": "Bands and any moments are made self-consistent in the hybrid from the ground state's magnetic order, with atoms held and without spin–orbit coupling. The less a crystal screens, the more exact exchange it needs. In our tests against 125 nonmagnetic solids' measured gaps, HSE06 was mostly nearer where PBE0 gave under 5 eV, which averaged 0.5 too wide. PBE0 was nearer above. Beyond 6.5 eV both fell short. The DFT code gives the levels and the moments, and our own scripts find the band edges among them.", "caveats": ["Spin–orbit coupling, which is left out, may narrow this gap. In our tests on 257 tellurides, pooled over methods from PBE and r²SCAN to hybrids and G₀W₀, it took 0.2 eV off the gap in the median, and up to 0.6."]}, "notes": ["The DFT code calculated the crystal as relaxed in r²SCAN+rVV10, with no atom moved, in PBE0, which has 25% exact exchange at every range, with the rest of exchange and correlation from PBE."], "values": {"band_gap_by_PBE0_in_eV": 1.7}, "structure": {"cell": {"a": 4.467, "b": 20.16, "c": 14.149}, "sites": [["Ba", "4a", 0, 0.1215, 0], ["Ba", "4a", 0, 0.1268, 0.3612], ["Y", "4a", 0, 0.204, 0.6625], ["Ga", "4a", 0, 0.4405, 0.2609], ["Te", "4a", 0, 0.0439, 0.653], ["Te", "4a", 0, 0.2969, 0.0175], ["Te", "4a", 0, 0.3126, 0.3168], ["Te", "4a", 0, 0.3518, 0.6795], ["Te", "4a", 0, 0.4984, 0.9207]], "relaxed_in": "r²SCAN+rVV10", "starting_structure": "a measured one from the Crystallography Open Database"}, "notes_on_the_results": {"notes": ["Band gap (PBE0): 1.70 eV, direct, at Γ. Spin–orbit coupling, which is left out, may narrow this gap. In our tests on 257 tellurides, pooled over methods from PBE and r²SCAN to hybrids and G₀W₀, it took 0.2 eV off the gap in the median, and up to 0.6. r²SCAN+rVV10's own gap is 0.70 eV, and direct."]}, "run_times": {"this_calculation": ["PBE0 single point (18 atoms, 24 k-points): 73 s on 32 vCPUs (Intel Xeon).", "PBE0 single point with band energies (18 atoms, 24 k-points, bands at 3 k-points): 84 s on 32 vCPUs (Intel Xeon).", "Together these used 84 vCPU-minutes."]}}